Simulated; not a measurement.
{"series": "Responses to fields and strains: AlN with 8 X on cation sites and 8 Zr on cation sites, in a cell of 48 formula units, as a film at -1% strain", "what_changes": "the element X", "about": "These values are gathered from the members' own records, and the series may have further members that aren't given here. A pair of members is compared in the methods that have both. The methods disagree on it if two put it in opposite orders, each by more than any stated margin, and it's otherwise too close to tell if one is within that margin. Signs are counted likewise. A percentage is null where the mean size is within the margin. Agreement between methods doesn't show that they're right.", "quantities": [{"quantity": "the wurtzite phase's static permittivity along c", "methods_and_checks": ["DFT, for one domain at 0 K, from structures that the learned potential PET-MAD proposed. Each functional has its own relaxations. Against measurements, the static permittivity of stress-free cells in r²SCAN+rVV10 had errors of −35 to +15% (9 values) in AlN and its alloys."], "members": [{"member": "Mg", "r²SCAN+rVV10": 12.27, "r²SCAN": 12.27, "PBEsol": 13.14, "LDA": 12.94}, {"member": "Ca", "r²SCAN+rVV10": 12.88, "r²SCAN": 13.11, "PBEsol": 13.6, "LDA": 13.26}, {"member": "Zn", "r²SCAN+rVV10": 13.32, "r²SCAN": 13.43, "PBEsol": 14.37, "LDA": 13.99}], "agreement": {"margin": 0.05, "all methods": {"on_each_member's_sign": {"agree": 3, "disagree": 0}, "on_each_pair's_order": {"agree": 3, "disagree": 0}}, "r²SCAN against r²SCAN+rVV10": {"on_each_member's_sign": {"agree": 3, "disagree": 0}, "on_each_pair's_order": {"agree": 3, "disagree": 0}, "mean_difference": 0.113, "mean_absolute_difference_as_percent_of_the_mean_size": 0.9, "mean_absolute_difference_in_changes_between_members_as_percent_of_their_mean_size": 21.9}, "PBEsol against r²SCAN+rVV10": {"on_each_member's_sign": {"agree": 3, "disagree": 0}, "on_each_pair's_order": {"agree": 3, "disagree": 0}, "mean_difference": 0.88, "mean_absolute_difference_as_percent_of_the_mean_size": 6.9, "mean_absolute_difference_in_changes_between_members_as_percent_of_their_mean_size": 31.4}, "LDA against r²SCAN+rVV10": {"on_each_member's_sign": {"agree": 3, "disagree": 0}, "on_each_pair's_order": {"agree": 3, "disagree": 0}, "mean_difference": 0.573, "mean_absolute_difference_as_percent_of_the_mean_size": 4.5, "mean_absolute_difference_in_changes_between_members_as_percent_of_their_mean_size": 27.6}}}, {"quantity": "the wurtzite phase's e33, in C/m²", "methods_and_checks": ["DFT, for one domain at 0 K, from structures that the learned potential PET-MAD proposed. Each functional has its own relaxations. Against measurements, the constants e of stress-free cells in r²SCAN+rVV10 had errors of −13 to +24% (14 values) in AlN and its alloys."], "members": [{"member": "Mg", "r²SCAN+rVV10": 2.07, "r²SCAN": 2.0, "PBEsol": 2.17, "LDA": 2.28}, {"member": "Ca", "r²SCAN+rVV10": 1.6, "r²SCAN": 1.49, "PBEsol": 1.69, "LDA": 1.83}, {"member": "Zn", "r²SCAN+rVV10": 1.82, "r²SCAN": 1.75, "PBEsol": 1.93, "LDA": 2.02}], "agreement": {"margin": 0.015, "all methods": {"on_each_member's_sign": {"agree": 3, "disagree": 0}, "on_each_pair's_order": {"agree": 3, "disagree": 0}}, "r²SCAN against r²SCAN+rVV10": {"on_each_member's_sign": {"agree": 3, "disagree": 0}, "on_each_pair's_order": {"agree": 3, "disagree": 0}, "mean_difference": -0.0833, "mean_absolute_difference_as_percent_of_the_mean_size": 4.6, "mean_absolute_difference_in_changes_between_members_as_percent_of_their_mean_size": 8.5}, "PBEsol against r²SCAN+rVV10": {"on_each_member's_sign": {"agree": 3, "disagree": 0}, "on_each_pair's_order": {"agree": 3, "disagree": 0}, "mean_difference": 0.1, "mean_absolute_difference_as_percent_of_the_mean_size": 5.5, "mean_absolute_difference_in_changes_between_members_as_percent_of_their_mean_size": 4.3}, "LDA against r²SCAN+rVV10": {"on_each_member's_sign": {"agree": 3, "disagree": 0}, "on_each_pair's_order": {"agree": 3, "disagree": 0}, "mean_difference": 0.213, "mean_absolute_difference_as_percent_of_the_mean_size": 11.7, "mean_absolute_difference_in_changes_between_members_as_percent_of_their_mean_size": 6.4}}}, {"quantity": "the wurtzite phase's d33 with its plane clamped, in pm/V", "methods_and_checks": ["DFT, for one domain at 0 K, from structures that the learned potential PET-MAD proposed. Each functional has its own relaxations. Against measurements, the constants d of stress-free cells in r²SCAN+rVV10 had errors of −22 to +28% (9 values) in AlN and its alloys."], "members": [{"member": "Mg", "r²SCAN+rVV10": 8.02, "r²SCAN": 7.72, "PBEsol": 9.27, "LDA": 9.38}, {"member": "Ca", "r²SCAN+rVV10": 6.69, "r²SCAN": 6.23, "PBEsol": 7.67, "LDA": 8.06}, {"member": "Zn", "r²SCAN+rVV10": 6.27, "r²SCAN": 6.06, "PBEsol": 7.26, "LDA": 7.21}], "agreement": {"margin": 0.05, "all methods": {"on_each_member's_sign": {"agree": 3, "disagree": 0}, "on_each_pair's_order": {"agree": 3, "disagree": 0}}, "r²SCAN against r²SCAN+rVV10": {"on_each_member's_sign": {"agree": 3, "disagree": 0}, "on_each_pair's_order": {"agree": 3, "disagree": 0}, "mean_difference": -0.323, "mean_absolute_difference_as_percent_of_the_mean_size": 4.6, "mean_absolute_difference_in_changes_between_members_as_percent_of_their_mean_size": 14.3}, "PBEsol against r²SCAN+rVV10": {"on_each_member's_sign": {"agree": 3, "disagree": 0}, "on_each_pair's_order": {"agree": 3, "disagree": 0}, "mean_difference": 1.07, "mean_absolute_difference_as_percent_of_the_mean_size": 15.3, "mean_absolute_difference_in_changes_between_members_as_percent_of_their_mean_size": 15.4}, "LDA against r²SCAN+rVV10": {"on_each_member's_sign": {"agree": 3, "disagree": 0}, "on_each_pair's_order": {"agree": 3, "disagree": 0}, "mean_difference": 1.22, "mean_absolute_difference_as_percent_of_the_mean_size": 17.5, "mean_absolute_difference_in_changes_between_members_as_percent_of_their_mean_size": 24.6}}}, {"quantity": "the wurtzite phase's thickness coupling kt², in %", "methods_and_checks": ["DFT, for one domain at 0 K, from structures that the learned potential PET-MAD proposed. Each functional has its own relaxations. Against measurements, the coupling of stress-free cells in r²SCAN+rVV10 had errors of −4 to +94% (7 values) in AlN and its alloys."], "members": [{"member": "Mg", "r²SCAN+rVV10": 13.2, "r²SCAN": 12.4, "PBEsol": 14.7, "LDA": 15.7}, {"member": "Ca", "r²SCAN+rVV10": 8.6, "r²SCAN": 7.4, "PBEsol": 9.7, "LDA": 11.2}, {"member": "Zn", "r²SCAN+rVV10": 8.8, "r²SCAN": 8.2, "PBEsol": 9.9, "LDA": 10.5}], "agreement": {"margin": 0.15, "all methods": {"on_each_member's_sign": {"agree": 3, "disagree": 0}, "on_each_pair's_order": {"agree": 2, "disagree": 1}}, "r²SCAN against r²SCAN+rVV10": {"on_each_member's_sign": {"agree": 3, "disagree": 0}, "on_each_pair's_order": {"agree": 3, "disagree": 0}, "mean_difference": -0.867, "mean_absolute_difference_as_percent_of_the_mean_size": 8.5, "mean_absolute_difference_in_changes_between_members_as_percent_of_their_mean_size": 13.0}, "PBEsol against r²SCAN+rVV10": {"on_each_member's_sign": {"agree": 3, "disagree": 0}, "on_each_pair's_order": {"agree": 3, "disagree": 0}, "mean_difference": 1.23, "mean_absolute_difference_as_percent_of_the_mean_size": 12.1, "mean_absolute_difference_in_changes_between_members_as_percent_of_their_mean_size": 8.7}, "LDA against r²SCAN+rVV10": {"on_each_member's_sign": {"agree": 3, "disagree": 0}, "on_each_pair's_order": {"agree": 2, "disagree": 1}, "mean_difference": 2.27, "mean_absolute_difference_as_percent_of_the_mean_size": 22.2, "mean_absolute_difference_in_changes_between_members_as_percent_of_their_mean_size": 19.6}}}, {"quantity": "the wurtzite phase's C33, in GPa", "methods_and_checks": ["DFT, for one domain at 0 K, from structures that the learned potential PET-MAD proposed. Each functional has its own relaxations. Against measurements, the stiffness of stress-free cells in r²SCAN+rVV10 had errors of −16 to +14% (19 values) in AlN and its alloys."], "members": [{"member": "Mg", "r²SCAN+rVV10": 258.0, "r²SCAN": 259.0, "PBEsol": 234.0, "LDA": 243.0}, {"member": "Ca", "r²SCAN+rVV10": 239.0, "r²SCAN": 239.0, "PBEsol": 220.0, "LDA": 227.0}, {"member": "Zn", "r²SCAN+rVV10": 290.0, "r²SCAN": 289.0, "PBEsol": 266.0, "LDA": 280.0}], "agreement": {"margin": 1.5, "all methods": {"on_each_member's_sign": {"agree": 3, "disagree": 0}, "on_each_pair's_order": {"agree": 3, "disagree": 0}}, "r²SCAN against r²SCAN+rVV10": {"on_each_member's_sign": {"agree": 3, "disagree": 0}, "on_each_pair's_order": {"agree": 3, "disagree": 0}, "mean_difference": 0.0, "mean_absolute_difference_as_percent_of_the_mean_size": 0.3, "mean_absolute_difference_in_changes_between_members_as_percent_of_their_mean_size": 3.9}, "PBEsol against r²SCAN+rVV10": {"on_each_member's_sign": {"agree": 3, "disagree": 0}, "on_each_pair's_order": {"agree": 3, "disagree": 0}, "mean_difference": -22.3, "mean_absolute_difference_as_percent_of_the_mean_size": 8.5, "mean_absolute_difference_in_changes_between_members_as_percent_of_their_mean_size": 9.8}, "LDA against r²SCAN+rVV10": {"on_each_member's_sign": {"agree": 3, "disagree": 0}, "on_each_pair's_order": {"agree": 3, "disagree": 0}, "mean_difference": -12.3, "mean_absolute_difference_as_percent_of_the_mean_size": 4.7, "mean_absolute_difference_in_changes_between_members_as_percent_of_their_mean_size": 9.8}}}]}